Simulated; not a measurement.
{"material": "amorphous Ti₀.₆Nb₀.₄O₂.₂ on 4H-SiC", "family": "amorphous insulators on GaN and silicon carbide", "design": {"channel": "4H-SiC", "host": "Ti", "guest": "Nb", "share": 0.4, "nitrogen": 0}, "what": "one cell of amorphous Ti₀.₆Nb₀.₄O₂.₂", "formula": "Nb12Ti18O66", "method": "Quenched from the melt with the learned potential PET-MAD, which also gave the vibrations, and relaxed with its cell in r²SCAN (our DFT code). The gap with vibrations is from one snapshot, so its difference from the gap at rest is noisy. A gap is at Γ. It passes over one filled level for every 20 anions, and up to as many empty ones that are spread over fewer than ten atoms. The optical permittivity is from r²SCAN in VASP.", "check_against_measurements": {"summary": "Barriers for holes were compared with 18 photoemission values from three groups, mostly of simple oxides on GaN. A change of insulator within one group's values was 0.63 eV off, against 1.03 eV for predicting no change, but among the metal oxides alone it was hardly better than predicting no change. Barriers for electrons failed the same check (1.6 eV off, no better than no change), and oxynitrides, the interface's own dipole and the other properties are unchecked.", "properties": {"barrier for holes": {"bar": "missed, with an error in a change of 0.63 eV, where 0.5 was allowed and predicting no change gives 1.03", "least_change_taken_as_resolved": "0.65 eV"}}, "failed": {"barrier for electrons": "an error in a change of 1.63 eV, against a bar of 0.50 and 1.60 for predicting no change"}}, "known_limit": "Against 12 measured cases on GaN and SiC, ten of this method's conduction edges were within about 0.8 eV, as often high as low. MgO's was about 3 eV too low, and that of an oxide of Al and Ti 1.5 eV too high. So a change in the barrier for electrons between insulators was no better than predicting none.", "caveats": ["By our own rule, a cell is partly crystallised if its cations' strongest Bragg peak is over half a perfect crystal's. Glassy ones have 0.15 to 0.4 of it, and some lie between.", "The hybrid's gaps of these glasses can miss those of real films by about 2 eV either way. Silica's is 9.9 eV against a measured 8.9 (Afanas'ev and Stesmans, 2000), and MgO's barriers on GaN are 2.3 eV for holes and 0.1 for electrons, against a measured 1.2 and 2.8 (Supardan and colleagues, 2019)."], "quench_ps": 13.8, "partly_crystallised": false, "density_g_cm3": 3.177, "optical_permittivity_zz": 3.841, "gap_ev": {"r2scan": 3.496, "hse06": 4.616, "dielectric_dependent_pbe0": 5.48, "dielectric_dependent_pbe0_with_vibrations": 5.167}, "cations": {"Nb": {"anions_around": 5.417, "median_bond_angstrom": 1.927}, "Ti": {"anions_around": 4.833, "median_bond_angstrom": 1.859}}, "largest_force_left_ev_angstrom": 0.031, "structure_from_learned_potential": {"lattice_angstrom": [[11.633, 0.0, 0.0], [0.0, 11.633, 0.0], [0.0, 0.0, 11.633]], "sites_fractional": [["O", 0.4128, 0.7893, 0.5414], ["Nb", 0.5178, 0.3136, 0.315], ["O", 0.2284, 0.1103, 0.9274], ["O", 0.1309, 0.8382, 0.8946], ["Ti", 0.6393, 0.5009, 0.094], ["O", 0.4979, 0.5654, 0.0443], ["O", 0.967, 0.8644, 0.0557], ["Ti", 0.1567, 0.7017, 0.3664], ["O", 0.3531, 0.9478, 0.9047], ["O", 0.844, 0.8448, 0.5427], ["O", 0.398, 0.5397, 0.581], ["O", 0.2664, 0.5962, 0.4018], ["O", 0.6823, 0.2762, 0.3304], ["O", 0.7236, 0.7495, 0.7203], ["Nb", 0.6761, 0.0808, 0.9798], ["Ti", 0.8503, 0.1962, 0.5085], ["O", 0.327, 0.9725, 0.1417], ["O", 0.2689, 0.3501, 0.5811], ["Ti", 0.275, 0.2275, 0.252], ["O", 0.0161, 0.2494, 0.9265], ["O", 0.8551, 0.476, 0.3275], ["O", 0.9286, 0.2457, 0.3609], ["Ti", 0.0813, 0.6325, 0.7399], ["Ti", 0.2695, 0.8024, 0.6025], ["Ti", 0.4783, 0.5052, 0.7071], ["O", 0.225, 0.3471, 0.9183], ["O", 0.455, 0.6303, 0.804], ["O", 0.8666, 0.9002, 0.8535], ["O", 0.3922, 0.3933, 0.7672], ["O", 0.906, 0.4336, 0.9717], ["O", 0.2178, 0.6973, 0.7071], ["O", 0.6977, 0.2411, 0.9607], ["Ti", 0.8511, 0.2869, 0.9856], ["Nb", 0.2293, 0.3596, 0.7493], ["O", 0.9741, 0.7602, 0.7253], ["Ti", 0.7472, 0.6462, 0.3394], ["O", 0.8, 0.0645, 0.443], ["O", 0.7004, 0.5246, 0.9511], ["Ti", 0.9685, 0.7944, 0.9076], ["O", 0.0045, 0.6015, 0.5943], ["O", 0.7251, 0.2531, 0.5864], ["O", 0.8448, 0.2935, 0.7939], ["O", 0.6169, 0.901, 0.4426], ["O", 0.6052, 0.6627, 0.4015], ["Ti", 0.7278, 0.8286, 0.8569], ["O", 0.0162, 0.6308, 0.8871], ["O", 0.0182, 0.6341, 0.3607], ["O", 0.134, 0.2318, 0.7284], ["Ti", 0.9951, 0.1735, 0.7724], ["Nb", 0.7752, 0.3797, 0.6784], ["Ti", 0.0296, 0.1634, 0.2463], ["O", 0.9372, 0.1515, 0.6248], ["O", 0.1313, 0.4793, 0.7399], ["O", 0.3517, 0.7513, 0.0385], ["O", 0.8621, 0.1082, 0.9619], ["Nb", 0.473, 0.6884, 0.953], ["Ti", 0.7695, 0.9133, 0.423], ["O", 0.6643, 0.982, 0.8563], ["Nb", 0.8171, 0.3335, 0.2606], ["O", 0.8382, 0.5391, 0.7401], ["Ti", 0.847, 0.5572, 0.8989], ["Nb", 0.9154, 0.0092, 0.0893], ["O", 0.5188, 0.0906, 0.0222], ["O", 0.8237, 0.715, 0.9388], ["Ti", 0.3658, 0.0591, 0.0196], ["Nb", 0.203, 0.9635, 0.8351], ["O", 0.5982, 0.7828, 0.9513], ["Nb", 0.3127, 0.4494, 0.4651], ["Nb", 0.9776, 0.5048, 0.4615], ["Ti", 0.5118, 0.7866, 0.4206], ["O", 0.5347, 0.3999, 0.1872], ["O", 0.4335, 0.802, 0.287], ["O", 0.3093, 0.1982, 0.0979], ["O", 0.6272, 0.4481, 0.6911], ["Nb", 0.8517, 0.7082, 0.6266], ["O", 0.0528, 0.0373, 0.806], ["O", 0.7506, 0.3801, 0.1214], ["Ti", 0.326, 0.8229, 0.1762], ["O", 0.3111, 0.3665, 0.3172], ["O", 0.2504, 0.9361, 0.6832], ["O", 0.7001, 0.5988, 0.1944], ["O", 0.1684, 0.8025, 0.4862], ["Nb", 0.154, 0.2389, 0.0142], ["O", 0.1906, 0.7767, 0.2344], ["O", 0.7443, 0.9994, 0.104], ["O", 0.9034, 0.244, 0.1452], ["O", 0.9358, 0.0323, 0.2499], ["O", 0.1302, 0.2912, 0.1691], ["O", 0.0622, 0.0969, 0.0921], ["O", 0.1139, 0.4373, 0.449], ["O", 0.8887, 0.3888, 0.5542], ["O", 0.4791, 0.3973, 0.4439], ["O", 0.4291, 0.1825, 0.2939], ["O", 0.1655, 0.1387, 0.3207], ["O", 0.7916, 0.792, 0.3181], ["O", 0.8135, 0.6171, 0.4938]]}, "structure_after_r2scan": {"lattice_angstrom": [[11.459, -0.075, 0.033], [-0.075, 12.286, -0.09], [0.033, -0.09, 11.261]], "sites_fractional": [["O", 0.4022, 0.7858, 0.5519], ["Nb", 0.5072, 0.3137, 0.3172], ["O", 0.2397, 0.1163, 0.9148], ["O", 0.1312, 0.8531, 0.8928], ["Ti", 0.6327, 0.4975, 0.1145], ["O", 0.5016, 0.586, 0.1043], ["O", 0.9877, 0.8628, 0.0788], ["Ti", 0.1688, 0.6912, 0.3445], ["O", 0.3543, 0.9567, 0.8889], ["O", 0.8448, 0.8348, 0.5452], ["O", 0.3853, 0.5369, 0.589], ["O", 0.2791, 0.5914, 0.3824], ["O", 0.6745, 0.2808, 0.3311], ["O", 0.7266, 0.7552, 0.7313], ["Nb", 0.6835, 0.0868, 0.9561], ["Ti", 0.843, 0.1749, 0.5036], ["O", 0.3288, 0.9659, 0.1301], ["O", 0.2641, 0.3507, 0.5749], ["Ti", 0.2697, 0.2191, 0.2579], ["O", 0.0132, 0.2637, 0.936], ["O", 0.8866, 0.446, 0.3262], ["O", 0.9194, 0.2254, 0.3623], ["Ti", 0.0803, 0.6288, 0.7474], ["Ti", 0.2535, 0.8009, 0.5992], ["Ti", 0.4775, 0.4929, 0.7092], ["O", 0.2322, 0.3452, 0.9208], ["O", 0.4723, 0.6027, 0.825], ["O", 0.8832, 0.9076, 0.8973], ["O", 0.3931, 0.3832, 0.7634], ["O", 0.8866, 0.4457, 0.9667], ["O", 0.2112, 0.702, 0.7112], ["O", 0.6979, 0.2419, 0.9531], ["Ti", 0.8482, 0.2988, 0.9797], ["Nb", 0.2216, 0.3614, 0.7428], ["O", 0.9694, 0.7571, 0.7402], ["Ti", 0.73, 0.6613, 0.3545], ["O", 0.7869, 0.0498, 0.4432], ["O", 0.677, 0.5535, 0.9671], ["Ti", 0.9812, 0.7885, 0.9357], ["O", 0.0036, 0.6117, 0.5962], ["O", 0.7328, 0.2611, 0.5763], ["O", 0.8475, 0.3037, 0.7916], ["O", 0.6063, 0.897, 0.4709], ["O", 0.5864, 0.6678, 0.4184], ["Ti", 0.7351, 0.8376, 0.8674], ["O", 0.0204, 0.6345, 0.9027], ["O", 0.0254, 0.6297, 0.3458], ["O", 0.1158, 0.2468, 0.7336], ["Ti", 0.9784, 0.1708, 0.785], ["Nb", 0.7794, 0.3832, 0.6719], ["Ti", 0.0194, 0.1529, 0.2356], ["O", 0.9258, 0.1446, 0.631], ["O", 0.1363, 0.4858, 0.7444], ["O", 0.3817, 0.7521, 0.0207], ["O", 0.8669, 0.1166, 0.9245], ["Nb", 0.5092, 0.6701, 0.969], ["Ti", 0.758, 0.9048, 0.4347], ["O", 0.6766, 0.9788, 0.8365], ["Nb", 0.8161, 0.3247, 0.2585], ["O", 0.8303, 0.5519, 0.7474], ["Ti", 0.8372, 0.5713, 0.9071], ["Nb", 0.9244, 0.0032, 0.0548], ["O", 0.5247, 0.0894, 0.0043], ["O", 0.8285, 0.7215, 0.9502], ["Ti", 0.3691, 0.0583, 0.0122], ["Nb", 0.2014, 0.9712, 0.8254], ["O", 0.613, 0.7878, 0.9599], ["Nb", 0.311, 0.4543, 0.4606], ["Nb", 0.9823, 0.5137, 0.454], ["Ti", 0.5017, 0.7909, 0.4285], ["O", 0.5277, 0.3866, 0.1782], ["O", 0.4352, 0.811, 0.2846], ["O", 0.3106, 0.1877, 0.1023], ["O", 0.6291, 0.4459, 0.6836], ["Nb", 0.8541, 0.7073, 0.6346], ["O", 0.0555, 0.0484, 0.8076], ["O", 0.748, 0.3793, 0.1203], ["Ti", 0.3373, 0.8227, 0.159], ["O", 0.3127, 0.3584, 0.3152], ["O", 0.2328, 0.9356, 0.666], ["O", 0.7122, 0.5728, 0.226], ["O", 0.1666, 0.788, 0.4683], ["Nb", 0.1612, 0.2365, 0.0068], ["O", 0.2026, 0.7617, 0.2079], ["O", 0.7509, 0.0103, 0.079], ["O", 0.8972, 0.2407, 0.138], ["O", 0.926, 0.0323, 0.2252], ["O", 0.1283, 0.2793, 0.1682], ["O", 0.0611, 0.095, 0.0707], ["O", 0.1225, 0.4525, 0.4504], ["O", 0.8979, 0.4136, 0.5639], ["O", 0.4807, 0.4072, 0.4446], ["O", 0.4241, 0.1824, 0.3089], ["O", 0.1551, 0.1301, 0.3173], ["O", 0.768, 0.7999, 0.3158], ["O", 0.8159, 0.6184, 0.4856]]}, "run_times": ["r²SCAN and HSE06 on the channel's crystal in our DFT code (8 atoms): 8 s on 16 vCPUs (Intel Xeon).", "melt, quench and vibrations of the glass with PET-MAD, 6 runs (96 atoms): 1,550 to 1,651 s each on 4 vCPUs (AMD EPYC).", "r²SCAN relaxation of the glass in our DFT code, 6 runs (96 atoms): 234 to 542 s each on 16 vCPUs (AMD EPYC).", "levels of the glass in our DFT code, once with HSE06 and twice with dielectric-dependent PBE0, 6 runs (96 atoms): 279 to 1,022 s each on 16 vCPUs (AMD EPYC, Intel Xeon).", "melt and quench of the insulator on the channel with PET-MAD, 10 runs (276 atoms): 1,375 to 1,771 s each on 16 vCPUs (AMD EPYC).", "r²SCAN relaxation of the stack in our DFT code, 10 runs (372 atoms): 291 to 764 s each on 16 vCPUs (Intel Xeon)."]}